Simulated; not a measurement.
{"formula": "NbSb3(PO4)6", "space_group": "R3", "property": "infrared spectrum", "method": {"name": "r²SCAN, from the harmonic vibrations at Γ and the Born charges", "program": "dft", "known_error": "In our tests of r²SCAN on 200 measured infrared and Raman lines of 41 crystals, half of the frequencies were within 1.6% and nine in ten within 7%, soft ones worst, but no intensity was compared with a measurement."}, "notes": ["By symmetry, the optical modes are 33A + 33E, seen in both Raman and infrared spectra.", "Only a few kinds of bond are examined in naming a mode's motion, so it may also stretch others.", "The lines are at their harmonic, transverse frequencies. Stability away from Γ wasn't calculated. Intensities are areas, averaged over directions and for a mole of the formula as it's written. A relative one has the largest as 100. Brackets give the direction of the field that is absorbed. Only the main shares of the kinetic energy are given.", "The values leave out spin–orbit coupling.", "The remaining notes are on the crystal's structure and ground state.", "The gap in r²SCAN is typically 20 to 30% too narrow, by our tests."], "caution": "Some of these results are doubtful; see the notes after them.", "values": {"infrared_active_lines": 66, "strongest_line_cm-1": 995, "its_intensity_km_per_mol": 6960, "total_intensity_km_per_mol": 39491, "highest_polar_longitudinal_frequency_cm-1": 1243, "lines": [{"frequency_cm-1": 78, "symmetry": "E (⊥ c)", "relative_intensity": 2, "raman_active": true, "kinetic_energy": "O 84%", "motion": "turns PO₄ groups"}, {"frequency_cm-1": 85, "symmetry": "E (⊥ c)", "relative_intensity": 0, "raman_active": true, "kinetic_energy": "O 75%, Sb 16%", "motion": "turns PO₄ groups"}, {"frequency_cm-1": 103, "symmetry": "A (∥ c)", "relative_intensity": 0, "raman_active": true, "kinetic_energy": "Sb 59%, O 38%"}, {"frequency_cm-1": 111, "symmetry": "E (⊥ c)", "relative_intensity": 1, "raman_active": true, "kinetic_energy": "Sb 55%, O 38%"}, {"frequency_cm-1": 117, "symmetry": "A (∥ c)", "relative_intensity": 0, "raman_active": true, "kinetic_energy": "O 75%, P 16%"}, {"frequency_cm-1": 132, "symmetry": "E (⊥ c)", "relative_intensity": 0, "raman_active": true, "kinetic_energy": "O 75%, P 17%", "motion": "shifts PO₄ groups"}, {"frequency_cm-1": 143, "symmetry": "A (∥ c)", "relative_intensity": 0, "raman_active": true, "kinetic_energy": "O 37%, Sb 25%, P 20%"}, {"frequency_cm-1": 149, "symmetry": "E (⊥ c)", "relative_intensity": 0, "raman_active": true, "kinetic_energy": "O 71%"}, {"frequency_cm-1": 156, "symmetry": "A (∥ c)", "relative_intensity": 0, "raman_active": true, "kinetic_energy": "O 75%, P 17%", "motion": "shifts PO₄ groups"}, {"frequency_cm-1": 156, "symmetry": "E (⊥ c)", "relative_intensity": 4, "raman_active": true, "kinetic_energy": "O 51%, Sb 31%"}, {"frequency_cm-1": 172, "symmetry": "A (∥ c)", "relative_intensity": 0, "raman_active": true, "kinetic_energy": "O 71%, Sb 16%"}, {"frequency_cm-1": 178, "symmetry": "A (∥ c)", "relative_intensity": 3, "raman_active": true, "kinetic_energy": "O 75%, Sb 20%", "motion": "turns PO₄ groups"}, {"frequency_cm-1": 181, "symmetry": "E (⊥ c)", "relative_intensity": 2, "raman_active": true, "kinetic_energy": "O 63%, Sb 19%"}, {"frequency_cm-1": 187, "symmetry": "A (∥ c)", "relative_intensity": 3, "raman_active": true, "kinetic_energy": "O 72%, P 17%"}, {"frequency_cm-1": 208, "symmetry": "E (⊥ c)", "relative_intensity": 8, "raman_active": true, "kinetic_energy": "O 62%, Sb 25%"}, {"frequency_cm-1": 213, "symmetry": "E (⊥ c)", "relative_intensity": 2, "raman_active": true, "kinetic_energy": "O 75%"}, {"frequency_cm-1": 215, "symmetry": "A (∥ c)", "relative_intensity": 0, "raman_active": true, "kinetic_energy": "O 89%", "motion": "turns PO₄ groups"}, {"frequency_cm-1": 224, "symmetry": "A (∥ c)", "relative_intensity": 2, "raman_active": true, "kinetic_energy": "O 84%", "motion": "turns PO₄ groups"}, {"frequency_cm-1": 237, "symmetry": "A (∥ c)", "relative_intensity": 1, "raman_active": true, "kinetic_energy": "O 51%, Sb 41%"}, {"frequency_cm-1": 251, "symmetry": "E (⊥ c)", "relative_intensity": 24, "raman_active": true, "kinetic_energy": "O 66%, Nb 15%"}, {"frequency_cm-1": 262, "symmetry": "E (⊥ c)", "relative_intensity": 3, "raman_active": true, "kinetic_energy": "O 64%, Sb 23%"}, {"frequency_cm-1": 272, "symmetry": "A (∥ c)", "relative_intensity": 16, "raman_active": true, "kinetic_energy": "O 63%, Nb 32%"}, {"frequency_cm-1": 286, "symmetry": "E (⊥ c)", "relative_intensity": 3, "raman_active": true, "kinetic_energy": "O 86%"}, {"frequency_cm-1": 286, "symmetry": "A (∥ c)", "relative_intensity": 0, "raman_active": true, "kinetic_energy": "O 82%"}, {"frequency_cm-1": 309, "symmetry": "A (∥ c)", "relative_intensity": 0, "raman_active": true, "kinetic_energy": "O 72%"}, {"frequency_cm-1": 317, "symmetry": "E (⊥ c)", "relative_intensity": 7, "raman_active": true, "kinetic_energy": "O 79%"}, {"frequency_cm-1": 344, "symmetry": "E (⊥ c)", "relative_intensity": 20, "raman_active": true, "kinetic_energy": "O 77%"}, {"frequency_cm-1": 352, "symmetry": "A (∥ c)", "relative_intensity": 0, "raman_active": true, "kinetic_energy": "O 82%, P 15%"}, {"frequency_cm-1": 369, "symmetry": "E (⊥ c)", "relative_intensity": 0, "raman_active": true, "kinetic_energy": "O 81%"}, {"frequency_cm-1": 381, "symmetry": "A (∥ c)", "relative_intensity": 6, "raman_active": true, "kinetic_energy": "O 84%"}, {"frequency_cm-1": 388, "symmetry": "E (⊥ c)", "relative_intensity": 8, "raman_active": true, "kinetic_energy": "O 92%", "motion": "bends PO₄ groups"}, {"frequency_cm-1": 406, "symmetry": "E (⊥ c)", "relative_intensity": 1, "raman_active": true, "kinetic_energy": "O 89%", "motion": "bends PO₄ groups"}, {"frequency_cm-1": 428, "symmetry": "A (∥ c)", "relative_intensity": 5, "raman_active": true, "kinetic_energy": "O 94%", "motion": "bends PO₄ groups"}, {"frequency_cm-1": 429, "symmetry": "E (⊥ c)", "relative_intensity": 1, "raman_active": true, "kinetic_energy": "O 94%", "motion": "bends PO₄ groups"}, {"frequency_cm-1": 432, "symmetry": "A (∥ c)", "relative_intensity": 0, "raman_active": true, "kinetic_energy": "O 97%", "motion": "bends PO₄ groups"}, {"frequency_cm-1": 434, "symmetry": "A (∥ c)", "relative_intensity": 2, "raman_active": true, "kinetic_energy": "O 88%", "motion": "bends PO₄ groups"}, {"frequency_cm-1": 445, "symmetry": "E (⊥ c)", "relative_intensity": 0, "raman_active": true, "kinetic_energy": "O 92%", "motion": "bends PO₄ groups"}, {"frequency_cm-1": 452, "symmetry": "A (∥ c)", "relative_intensity": 0, "raman_active": true, "kinetic_energy": "O 80%", "motion": "bends PO₄ groups"}, {"frequency_cm-1": 533, "symmetry": "E (⊥ c)", "relative_intensity": 2, "raman_active": true, "kinetic_energy": "O 58%, P 40%", "motion": "bends PO₄ groups"}, {"frequency_cm-1": 535, "symmetry": "A (∥ c)", "relative_intensity": 0, "raman_active": true, "kinetic_energy": "O 56%, P 40%", "motion": "bends PO₄ groups"}, {"frequency_cm-1": 556, "symmetry": "E (⊥ c)", "relative_intensity": 0, "raman_active": true, "kinetic_energy": "O 61%, P 37%", "motion": "bends PO₄ groups"}, {"frequency_cm-1": 560, "symmetry": "A (∥ c)", "relative_intensity": 0, "raman_active": true, "kinetic_energy": "O 70%, P 29%", "motion": "bends PO₄ groups"}, {"frequency_cm-1": 569, "symmetry": "E (⊥ c)", "relative_intensity": 12, "raman_active": true, "kinetic_energy": "O 62%, P 33%", "motion": "bends PO₄ groups"}, {"frequency_cm-1": 576, "symmetry": "A (∥ c)", "relative_intensity": 0, "raman_active": true, "kinetic_energy": "O 68%, P 30%", "motion": "bends PO₄ groups"}, {"frequency_cm-1": 592, "symmetry": "E (⊥ c)", "relative_intensity": 0, "raman_active": true, "kinetic_energy": "O 67%, P 27%", "motion": "bends PO₄ groups"}, {"frequency_cm-1": 593, "symmetry": "A (∥ c)", "relative_intensity": 0, "raman_active": true, "kinetic_energy": "O 55%, P 37%", "motion": "bends PO₄ groups"}, {"frequency_cm-1": 612, "symmetry": "A (∥ c)", "relative_intensity": 7, "raman_active": true, "kinetic_energy": "O 60%, P 40%", "motion": "bends PO₄ groups"}, {"frequency_cm-1": 623, "symmetry": "E (⊥ c)", "relative_intensity": 0, "raman_active": true, "kinetic_energy": "O 62%, P 35%", "motion": "bends PO₄ groups"}, {"frequency_cm-1": 649, "symmetry": "E (⊥ c)", "relative_intensity": 0, "raman_active": true, "kinetic_energy": "O 60%, P 31%", "motion": "bends PO₄ groups"}, {"frequency_cm-1": 659, "symmetry": "A (∥ c)", "relative_intensity": 0, "raman_active": true, "kinetic_energy": "O 60%, P 30%", "motion": "bends PO₄ groups"}, {"frequency_cm-1": 924, "symmetry": "E (⊥ c)", "relative_intensity": 8, "raman_active": true, "kinetic_energy": "O 66%, P 34%", "motion": "stretches P–O antisymmetrically"}, {"frequency_cm-1": 935, "symmetry": "E (⊥ c)", "relative_intensity": 88, "raman_active": true, "kinetic_energy": "O 66%, P 34%", "motion": "stretches P–O antisymmetrically"}, {"frequency_cm-1": 949, "symmetry": "A (∥ c)", "relative_intensity": 67, "raman_active": true, "kinetic_energy": "O 65%, P 35%", "motion": "stretches P–O antisymmetrically"}, {"frequency_cm-1": 969, "symmetry": "E (⊥ c)", "relative_intensity": 8, "raman_active": true, "kinetic_energy": "O 70%, P 30%", "motion": "stretches P–O antisymmetrically"}, {"frequency_cm-1": 978, "symmetry": "A (∥ c)", "relative_intensity": 15, "raman_active": true, "kinetic_energy": "O 70%, P 30%", "motion": "stretches P–O antisymmetrically"}, {"frequency_cm-1": 995, "symmetry": "E (⊥ c)", "relative_intensity": 100, "raman_active": true, "kinetic_energy": "O 69%, P 31%", "motion": "stretches P–O antisymmetrically"}, {"frequency_cm-1": 1027, "symmetry": "E (⊥ c)", "relative_intensity": 0, "raman_active": true, "kinetic_energy": "O 94%", "motion": "stretches P–O"}, {"frequency_cm-1": 1039, "symmetry": "A (∥ c)", "relative_intensity": 7, "raman_active": true, "kinetic_energy": "O 94%", "motion": "stretches P–O"}, {"frequency_cm-1": 1046, "symmetry": "E (⊥ c)", "relative_intensity": 5, "raman_active": true, "kinetic_energy": "O 94%", "motion": "stretches P–O"}, {"frequency_cm-1": 1062, "symmetry": "A (∥ c)", "relative_intensity": 10, "raman_active": true, "kinetic_energy": "O 92%", "motion": "stretches P–O"}, {"frequency_cm-1": 1108, "symmetry": "E (⊥ c)", "relative_intensity": 40, "raman_active": true, "kinetic_energy": "O 61%, P 38%", "motion": "stretches P–O antisymmetrically"}, {"frequency_cm-1": 1121, "symmetry": "A (∥ c)", "relative_intensity": 23, "raman_active": true, "kinetic_energy": "O 62%, P 38%", "motion": "stretches P–O antisymmetrically"}, {"frequency_cm-1": 1156, "symmetry": "A (∥ c)", "relative_intensity": 5, "raman_active": true, "kinetic_energy": "O 68%, P 32%", "motion": "stretches P–O antisymmetrically"}, {"frequency_cm-1": 1162, "symmetry": "E (⊥ c)", "relative_intensity": 31, "raman_active": true, "kinetic_energy": "O 60%, P 40%", "motion": "stretches P–O antisymmetrically"}, {"frequency_cm-1": 1186, "symmetry": "A (∥ c)", "relative_intensity": 6, "raman_active": true, "kinetic_energy": "O 72%, P 28%", "motion": "stretches P–O antisymmetrically"}, {"frequency_cm-1": 1241, "symmetry": "A (∥ c)", "relative_intensity": 0, "raman_active": true, "kinetic_energy": "O 61%, P 39%", "motion": "stretches P–O antisymmetrically"}]}, "structure": {"cell": {"a": 8.567, "c": 22.251}, "sites": [["Nb", "3a", 0, 0, -0.0004], ["Sb", "3a", 0, 0, 0.2147], ["Sb", "3a", 0, 0, 0.4988], ["Sb", "3a", 0, 0, 0.7181], ["P", "9b", 0.0528, 0.6769, 0.2777], ["P", "9b", 0.0801, 0.3839, 0.7778], ["O", "9b", 0.0029, 0.1783, 0.7737], ["O", "9b", 0.0306, 0.8177, 0.9551], ["O", "9b", 0.0657, 0.8452, 0.5613], ["O", "9b", 0.0824, 0.8686, 0.2663], ["O", "9b", 0.1583, 0.7005, 0.3369], ["O", "9b", 0.1628, 0.3944, 0.1184], ["O", "9b", 0.1883, 0.4648, 0.7198], ["O", "9b", 0.2131, 0.4462, 0.8322]], "relaxed_in": "r²SCAN", "starting_structure": "a calculated one from the Alexandria database"}, "ground_state": {"method": "r²SCAN", "program": "dft", "energy_above_hull_meV_per_atom": 2, "magnetic_order": "none"}, "notes_on_the_results": {"notes": ["The second strongest line, at 935 cm⁻¹, is 88% as strong as the strongest, so a small error could make them change places.", "The Born charges, as means over directions and each element's atoms, are 6.78 for Nb, 5.15 for Sb, 4.22 for P and −1.98 for O. A line's dipole needn't follow from the mean Born charges, since their principal values run from 3.38 to 5.14 for P and from −5.00 to −0.87 for O."]}, "run_times": {"this_property": ["r²SCAN DFPT Γ-point phonons, permittivity and Born charges with their ground state (34 atoms, 50 k-points, further k-points of its own for the field's response): 5.5 min on 16 vCPUs (Intel Xeon)."]}}